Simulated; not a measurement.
{"formula": "Sc6CoZn5", "space_group": "Cmmm", "property": "relaxed structure and formation energy", "method": {"name": "r²SCAN", "program": "dft", "known_error": "On magnetic metals in our tests, it missed measured formation enthalpies by 0.08 eV per atom and volumes by 2% on average. Its competing phases and elements may have used any of our builds. Put on one zero, their energies agreed within 0.13 meV per atom in nine of ten, but about one magnetic run in fifty ended in another state."}, "notes": ["A learned potential took the relaxation's first steps, and DFT finished it. No distortion of lower symmetry was looked for, except any that an order of spins or orbitals brings, so the crystal may be unstable against one.", "The hull is built from a list of measured and predicted phases of these elements, in the same method. Most of those were relaxed by a learned potential and then loosely by DFT, which in a few left the potential's cell as it was.", "In our tests the cohesive energies of 22 transition metals missed by 0.4 eV per atom on average, and a compound carries its elements' errors in proportion.", "The states at the Fermi level are averaged over about 0.1 eV.", "A label such as Sc1 counts that element's sites, in the structure's order.", "The formation energy is relative to hcp Sc (ferromagnetic in r²SCAN, unlike the real metal; the moments lower that metal by about 40 meV per Sc atom), ferromagnetic fcc Co (lower in r²SCAN than its usual form) and hcp Zn.", "Our list of phases has no other structure of this formula, so none was compared.", "r²SCAN puts the magnetic metals Cr, Fe and Co too low in energy beside many of their compounds, so one that has been made can seem unstable, most of all where that element is among its competing phases. In our tests, the formation energies of CoSb, Co₂P, Zr₂Co, HfCo₂, FeGe, FeSi and Cr₃Si lay about 0.1 to 0.2 eV per atom above measured ones, but those of Pt's alloys with Cr or Fe (CrPt₃, FePt, FePt₃ and Fe₃Pt) lay about as far below.", "r²SCAN can give a metal moments that are too large, or that the real one lacks, and can choose the wrong order."], "values": {"formation_energy_eV_per_atom": -0.39, "energy_above_hull_meV_per_atom": 7, "cohesive_energy_eV_per_atom": 3.41, "band_gap_eV": 0.0, "states_at_fermi_level_per_eV_per_atom": 0.63, "unenhanced_sommerfeld_coefficient_mJ_per_K2_per_mol_of_atoms": 1.48, "density_g_per_cm3": 5.03, "volume_Å3_per_atom": 18.02, "magnetic_order": "antiferromagnetic", "kind_of_order_is_decided_in_this_method": true, "net_moment_μB_per_formula_unit": 0.0, "dimensions_of_bonding": 3, "is_polar": false, "nearest_neighbours_Å": {"Sc–Co": 2.79, "Sc–Zn": 2.84}, "neighbours": {"Sc1": "2 Co at 2.82 Å, 6 Zn (2 at 2.84, 2 at 2.90 and 2 at 2.91 Å) and 6 Sc (1 at 3.19, 4 at 3.25 and 1 at 3.46 Å)", "Sc2": "1 Co at 2.79 Å, 7 Zn at 2.84 to 2.92 Å and 6 Sc (3 at 3.25, 2 at 3.38 and 1 at 3.41 Å)", "Co": "8 Sc (4 at 2.79 and 4 at 2.82 Å) and 6 Zn (4 at 3.30 and 2 at 3.33 Å)", "Zn1": "8 Sc (4 at 2.84 and 4 at 2.90 Å), 4 Zn at 3.31 Å and 2 Co at 3.33 Å", "Zn2": "8 Sc (6 at 2.84 and 2 at 2.87 Å), 4 Zn (2 at 3.27 and 2 at 3.33 Å) and 2 Co at 3.30 Å", "Zn3": "8 Sc (4 at 2.89, 2 at 2.91 and 2 at 2.92 Å) and 6 Zn (2 at 3.27, 2 at 3.31 and 2 at 3.33 Å)"}, "lowest_mixture_of_other_formulas": [{"formula": "ScZn", "space_group": "Pm-3m", "share_of_atoms": 0.667, "formation_energy_eV_per_atom": -0.407, "structure_is_from": "the Materials Project"}, {"formula": "Sc2CoZn", "space_group": "P4/mmm", "share_of_atoms": 0.333, "formation_energy_eV_per_atom": -0.376, "structure_is_from": "Alexandria"}], "energy_above_that_mixture_meV_per_atom": 7}, "structure": {"cell": {"a": 4.656, "b": 13.963, "c": 6.652}, "sites": [["Sc", "4k", 0, 0, 0.2401], ["Sc", "8n", 0, 0.3376, 0.244], ["Co", "2b", 0.5, 0, 0], ["Zn", "2c", 0.5, 0, 0.5], ["Zn", "4i", 0, 0.1679, 0], ["Zn", "4j", 0, 0.168, 0.5]], "relaxed_in": "r²SCAN", "before_relaxation": {"source": "a calculated one from the Alexandria database", "space_group": "Cmmm", "cell": {"a": 4.672, "b": 13.95, "c": 6.679}, "sites": [["Sc", "4k", 0, 0, 0.2371], ["Sc", "8n", 0, 0.3401, 0.2422], ["Co", "2b", 0.5, 0, 0], ["Zn", "2c", 0.5, 0, 0.5], ["Zn", "4i", 0, 0.1717, 0], ["Zn", "4j", 0, 0.1692, 0.5]]}}, "notes_on_the_results": {"notes": ["The relaxed crystal is itself among the listed phases, one from Alexandria."]}, "run_times": {"relaxation_and_ground_state": ["The learned potential PET-OMat, first guess at the structure, which DFT may not use (12 atoms): 9 s on 4 vCPUs (AMD EPYC).", "r²SCAN single point, 3 runs (12 atoms): from 14 s (192 k-points, light settings) to 23 s (192 k-points, spin-polarised, light settings) on 4 vCPUs (AMD EPYC), summing to 56 s.", "r²SCAN single point, 9 runs (spin-polarised): from 12 s (24 atoms, 96 k-points, light settings) to 35 s (48 atoms, 60 k-points, light settings) on 16 vCPUs, summing to 3.4 min.", "r²SCAN relaxation, 2 runs (spin-polarised): 21 s (12 atoms, 200 k-points, 5 steps) and 50 s (24 atoms, 216 k-points, 4 steps) on 16 vCPUs.", "r²SCAN single point with band energies (24 atoms, 216 k-points, bands at 130 k-points, spin-polarised): 89 s on 16 vCPUs (AMD EPYC).", "Together these used 1.7 vCPU-hours."]}}